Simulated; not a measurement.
{"what": "the O 1s and Si 2p XPS lines at a defect", "defect": "interstitial O", "place": "6.5 Å into the Si from interface 1, the upper (001) face of Si under SiO₂", "stack": "HfO₂/SiO₂ on Si(001)", "series": ["XPS lines: interstitial O in a stack of HfO₂/SiO₂ on Si(001), by its depth at interface 1, the upper (001) face of Si under SiO₂"], "model": "The clean cell has 289 atoms and is 10.9 × 10.9 Å in the plane. It repeats 16 Å of Si, 6 Å of amorphous SiO₂, 10 Å of amorphous HfO₂ and 6 Å of amorphous SiO₂, with no vacuum. The cell is a periodic stack of 16 Å of Si(001), at its own r²SCAN lattice in the plane, and 10 Å of amorphous HfO₂, of about 9.5 g/cm³, with 6 Å of amorphous SiO₂ between them on each side. The channel's two faces have 24 Si–O and 4 Si–H bonds, and 2 Si–Si between their own atoms. The film has just enough oxygen to close every shell. The learned potentials NEP89 and PET-MAD melted the film and cooled it over about 160 ps, with restraints that kept the faces' chosen bonds, the layers and a small dipole, and kept it from crystallising. It was chosen from several such quenches for a clean gap and a weak field in the channel, in r²SCAN. r²SCAN made and undid 24 defects in it, to let it settle, and relaxed its atoms and its period. A real interface has many local structures, and this is only one model.", "method": "XPS binding energies by ΔSCF in VASP 6.6.1, with plane waves to 420 eV and PAW potentials, in the screened hybrid HSE06, the meta-GGA r²SCAN and the GGA PBEsol, each self-consistent. A binding energy is the total energy with one core electron taken from one atom, less the ground state's, with the atoms held. The valence electrons relax about the hole. The hole is spherical and has no spin, and the other core electrons are frozen, so there are no multiplets, spin–orbit splittings, satellites or widths. The structures were relaxed beforehand in our DFT code's HSE06. The runs have the one k-point (¼, ¼, ¼). The electron leaves the cell, and the hole's periodic images are removed by this study's own solution of Komsa and Pasquarello's model, with the layers' calculated optical permittivities. That leaves a lone hole at its nearest interface, with the thick layer on each side going on for ever, and with any layer of under 8.5 Å between them as it is. No layer has free carriers. The defect has the lowest form that a search found near its site, from starts that were built by rule or proposed by learned potentials. It's named as it was built, and its bonds show what it became. Only a few of the added and near atoms have a hole. Most near ones were picked for a bond to an added atom or for the largest change of their potential in our DFT code, so they aren't typical. Each charge has the spin that a search for lower electronic states found in our DFT code, and keeps it with the hole. Of the charges that stayed at the defect, those given are up to three that HSE06 has lowest as the Fermi level crosses the gap of Si, with the one at its top, and the neutral one of a bare O vacancy. None under −4 was tried, and those over +4 only for some impurities and added protons. The defect's own images are removed by that model too, with static permittivities, and its cell is lined up with the clean stack at the far atoms. The PAW files are H, Hf_sv_GW, O and Si_GW. VASP's warning from BRMIX comes once, as a charged cell's run starts from neutral atoms' densities, and is harmless there. Where mixing didn't settle, a run went on by direct minimisation, and any error from FEXCP is that first try's.", "known_errors": "Against measurements, this study's HSE06 values (r²SCAN's at metals) were off on average by 0.32 eV (28.4%) in 55 shifts of atoms at interfaces or defects (with the right sign in 50 of the 51 of 0.3 eV or more), 0.33 eV (12.1%) in 16 shifts between layers (with the right sign in 16 of the 16 of 0.3 eV or more) and 0.42 eV (42% of a typical shift of 1 eV) in 38 lines counted from another element's or from a metal's Fermi level. Our marks are 25% with nine right signs in ten for each of the first two groups, and 0.5 eV for the third. By those, the first misses. Without GeO₂'s values, whose miss led us to change Ge's PAW file, the first group was 0.29 eV (26.6%) off, and the first misses. 49 more measured values have no calculated one. A measured peak's assignment to a bonding is itself often inferred, and some were measured on another shell, as Ga's and Ge's 3d. Of the shifts in the first two groups, O's 12 were 0.50 eV (32.1%) off; Si's 36 were 0.20 eV (10.8%) off. As a test of the frozen core, HSE06's shifts between gas molecules were set against all-electron ΔSCF in PySCF: O 1s was, on average over 15 shifts, 0.02 eV (1%) off; Si 2p was, on average over 5 shifts, 0.26 eV (12%) too large. In r²SCAN, a cell of twice the area moved six shifts in three clean stacks by up to 0.04 eV (4% of a shift of 1 eV), and a 4 × 4 mesh of k-points by up to 0.01. A shift between two layers includes this model's interface dipole. Its error can only be judged from the band offsets, which have the functional's own error too. In our DFT code's HSE06 its barrier for holes from Si into amorphous SiO₂, as a mean over its interfaces, is 0.61 eV (14%) under the median of 4 laboratories' measurements. In our DFT code's HSE06 its barrier for holes from amorphous HfO₂ into amorphous SiO₂, as a mean over its interfaces, is 0.54 eV (53%) under the median of 2 laboratories' measurements. Over this study's defects the size checks average 0.02, 0.03 and 0.07 eV at charges 0, ±1 and ±2 (about 9, 3 and 6% of the initial-state changes), though far-reaching forms have none. At ±3 and ±4, where few have one, the correction for the defect's images averages 0.4 eV (25%). No higher charge has one, so those are the least sure. ", "notes": ["A hole and its periodic images can pull an empty level under the filled ones, and the lowest state then has electrons in that level, which sudden photoemission need not put there. Where that happened or was likely, or the run didn't settle, the value is instead that of the state which direct minimisation reaches from the ground state's orbitals, with no empty bands, of which VASP warns. That is so in PBEsol for O212 in the clean stack and O142 in the clean stack, and in r²SCAN and PBEsol for O247 in the clean stack."], "conventions": "A shift is positive where the binding energy is higher, and counts from a layer's mean line in the clean stack: O 1s from that of the amorphous SiO₂ between interfaces 1 and 2 and Si 2p from that of the Si. A mean line is that of the layer's regular inner atoms, with their mean initial state and the mean screening of up to three of them. A shift's initial-state part is that of the core's Kohn–Sham level in the ground state, and its final-state part is the rest, which comes from how the hole is screened. Each binding energy is calculated as a difference from the same line in a gas, and put on an absolute scale by the measured O 1s at 539.9 eV in H₂O (as given in Huang, J. Chem. Theory Comput., 20, 7990, 2024) and Si 2p at 107.3 eV in SiH₄ (as given in Ozaki, arXiv:1607.05544, 2016). A shift uses no measured value. The valence edge of Si is its bulk's, at the layer's middle in the clean stack, in each functional's own bands, and a crystal's includes spin–orbit coupling. Its distance from this cell's last filled level is our DFT code's, with r²SCAN's for PBEsol. A measurement from the Fermi level is higher by that level's height over the edge. An IAO charge is an atom's charge in our DFT code's intrinsic atomic orbitals, in HSE06, without the hole. Atoms keep their numbers in the clean stack. A depth counts from the plane that divides two layers, which an interface's own atoms can lie on either side of. Interface 1 is the upper (001) face of Si under SiO₂. Interface 2 is the first interface of SiO₂ with HfO₂. Interface 3 is the second interface of SiO₂ with HfO₂. Interface 4 is the lower (001) face of Si under SiO₂. Added atoms follow the last. A change is an atom's binding energy with the defect, less its own in the clean stack. Places in Å count from the defect's centre, with z across the layers. A size check is what a cell of twice the area, relaxed again, would add to a line's initial-state part, going by the potential at that atom in our DFT code's HSE06. The values don't include it.", "mean_lines_of_the_clean_stack": [{"line": "Si 2p", "layer": "Si", "inner_atoms": 64, "of_which_a_hole_counts_in_the_mean": 1, "shift_eV": "the zero", "Si 2p binding energy from the valence edge of Si, eV": {"HSE06": 99.13, "r²SCAN": 99.28, "PBEsol": 99.59}, "standard_deviation_of_their_initial_state_shifts_in_PBEsol_eV": 0.07, "slope_of_the_layer's_initial_state_shifts_along_z_in_PBEsol_eV_per_nm": 0.03, "part of the line that is screening by the other layers, in the continuum model, eV": 0.02}, {"line": "Si 2p", "layer": "amorphous SiO₂ between interfaces 1 and 2", "inner_atoms": 9, "of_which_a_hole_counts_in_the_mean": 3, "shift_eV": {"HSE06": 3.74, "r²SCAN": 3.83, "PBEsol": 3.45}, "Si 2p binding energy from the valence edge of Si, eV": {"HSE06": 102.87, "r²SCAN": 103.11, "PBEsol": 103.04}, "standard_deviation_of_their_initial_state_shifts_in_PBEsol_eV": 0.21, "slope_of_the_layer's_initial_state_shifts_along_z_in_PBEsol_eV_per_nm": -0.34, "part of the line that is screening by the other layers, in the continuum model, eV": -0.54}, {"line": "O 1s", "layer": "amorphous SiO₂ between interfaces 1 and 2", "inner_atoms": 14, "of_which_a_hole_counts_in_the_mean": 3, "shift_eV": "the zero", "O 1s binding energy from the valence edge of Si, eV": {"HSE06": 531.96, "r²SCAN": 532.28, "PBEsol": 532.44}, "standard_deviation_of_their_initial_state_shifts_in_PBEsol_eV": 0.16, "slope_of_the_layer's_initial_state_shifts_along_z_in_PBEsol_eV_per_nm": -0.34, "part of the line that is screening by the other layers, in the continuum model, eV": -0.54}, {"line": "O 1s", "layer": "amorphous HfO₂", "inner_atoms": 27, "of_which_a_hole_counts_in_the_mean": 3, "shift_eV": {"HSE06": -1.33, "r²SCAN": -1.4, "PBEsol": -1.32}, "O 1s binding energy from the valence edge of Si, eV": {"HSE06": 530.63, "r²SCAN": 530.88, "PBEsol": 531.12}, "standard_deviation_of_their_initial_state_shifts_in_PBEsol_eV": 0.23, "slope_of_the_layer's_initial_state_shifts_along_z_in_PBEsol_eV_per_nm": 0.02, "part of the line that is screening by the other layers, in the continuum model, eV": 0.01}, {"line": "Si 2p", "layer": "amorphous SiO₂ between interfaces 3 and 4", "inner_atoms": 8, "of_which_a_hole_counts_in_the_mean": 3, "shift_eV": {"HSE06": 3.92, "r²SCAN": 4.01, "PBEsol": 3.61}, "Si 2p binding energy from the valence edge of Si, eV": {"HSE06": 103.06, "r²SCAN": 103.29, "PBEsol": 103.2}, "standard_deviation_of_their_initial_state_shifts_in_PBEsol_eV": 0.54, "slope_of_the_layer's_initial_state_shifts_along_z_in_PBEsol_eV_per_nm": -0.11, "part of the line that is screening by the other layers, in the continuum model, eV": -0.56}, {"line": "O 1s", "layer": "amorphous SiO₂ between interfaces 3 and 4", "inner_atoms": 16, "of_which_a_hole_counts_in_the_mean": 3, "shift_eV": {"HSE06": 0.06, "r²SCAN": 0.05, "PBEsol": 0.03}, "O 1s binding energy from the valence edge of Si, eV": {"HSE06": 532.02, "r²SCAN": 532.33, "PBEsol": 532.47}, "standard_deviation_of_their_initial_state_shifts_in_PBEsol_eV": 0.33, "slope_of_the_layer's_initial_state_shifts_along_z_in_PBEsol_eV_per_nm": -0.11, "part of the line that is screening by the other layers, in the continuum model, eV": -0.53}], "the_same_atoms_in_the_clean_stack": [{"atom": "Si52", "place": "7.2 Å into the Si from interface 1", "bonds_angstrom": {"Si44": 2.354, "Si60": 2.354, "Si63": 2.358, "Si47": 2.368}, "iao_charge": 0.0, "Si 2p shift, eV": {"HSE06": 0.01, "r²SCAN": 0.01, "PBEsol": 0.01}, "parts_of_PBEsol's_shift_eV": {"initial_state": 0.01, "final_state": 0.0}}, {"atom": "Si63", "place": "5.8 Å into the Si from interface 1", "bonds_angstrom": {"Si71": 2.35, "Si53": 2.353, "Si66": 2.357, "Si52": 2.358}, "iao_charge": 0.0, "Si 2p shift, eV": {"HSE06": 0.0, "r²SCAN": 0.0, "PBEsol": 0.0}, "parts_of_PBEsol's_shift_eV": {"initial_state": -0.01, "final_state": 0.01}}], "with_the_defect": [{"charge": "0", "net_spin_moment_mu_B": 0, "Fermi levels at which our DFT code's HSE06 has it lowest of the charges that stayed at the defect, in eV over the valence edge of Si where that layer comes nearest, in a gap of 1.13 eV": [0.0, 1.13], "place": "6.5 Å into the Si from interface 1", "new_bonds_angstrom": {"Si52–O290": 1.61, "Si63–O290": 1.61}, "broken_bonds_angstrom": {"Si52–Si63": 3.2}, "atoms_with_a_hole": [{"atom": "O290", "which": "added", "place": "6.5 Å into the Si from interface 1", "bonds_angstrom": {"Si52": 1.611, "Si63": 1.611}, "bond_angles_degrees": [166], "iao_charge": -0.92, "O 1s shift, eV": {"HSE06": -1.59, "r²SCAN": -1.58, "PBEsol": -1.5}, "parts_of_PBEsol's_shift_eV": {"initial_state": -0.29, "final_state": -1.21}, "size_check_eV": -0.03}, {"atom": "Si52", "which": "bonded to the added O", "place": "7.5 Å into the Si from interface 1", "bonds_angstrom": {"O290": 1.611, "Si60": 2.326, "Si44": 2.329, "Si47": 2.345}, "iao_charge": 0.57, "Si 2p shift, eV": {"HSE06": 0.55, "r²SCAN": 0.57, "PBEsol": 0.5}, "parts_of_PBEsol's_shift_eV": {"initial_state": 0.21, "final_state": 0.29}, "change_eV": {"HSE06": 0.54, "r²SCAN": 0.57, "PBEsol": 0.49}, "parts_of_PBEsol's_change_eV": {"initial_state": 0.2, "final_state": 0.29}, "size_check_eV": -0.01}, {"atom": "Si63", "which": "bonded to the added O", "place": "5.6 Å into the Si from interface 1", "bonds_angstrom": {"O290": 1.611, "Si53": 2.322, "Si71": 2.329, "Si66": 2.331}, "iao_charge": 0.57, "Si 2p shift, eV": {"HSE06": 0.55, "r²SCAN": 0.57, "PBEsol": 0.49}, "parts_of_PBEsol's_shift_eV": {"initial_state": 0.19, "final_state": 0.3}, "change_eV": {"HSE06": 0.54, "r²SCAN": 0.57, "PBEsol": 0.49}, "parts_of_PBEsol's_change_eV": {"initial_state": 0.2, "final_state": 0.29}, "size_check_eV": -0.01}], "near_atoms_angstrom": {"O290": [0.0, 0.0, 0.0], "Si52": [-0.78, 1.06, -0.93], "Si63": [1.06, -0.79, 0.92], "Si44": [-2.05, -0.45, -2.17], "Si66": [-0.45, -2.01, 2.21], "Si53": [2.27, -1.98, -0.66], "Si60": [-1.96, 2.3, 0.64], "Si71": [2.26, 0.8, 2.12], "Si47": [0.8, 2.31, -2.13], "Si58": [-1.84, -3.18, 0.66], "Si49": [-3.25, -1.84, -0.69], "Si67": [-3.21, 0.83, 2.01], "Si45": [0.79, -3.22, -2.03], "Si76": [-1.81, -0.49, 3.41], "Si34": [-0.6, -1.85, -3.37], "Si68": [-0.46, 3.54, 2.0], "Si48": [3.55, -0.51, -2.01]}, "PBEsol's initial-state changes of the near atoms' lines, with no hole, eV": {"Si52 2p": 0.2, "Si63 2p": 0.2, "Si44 2p": -0.18, "Si66 2p": -0.18, "Si53 2p": -0.17, "Si60 2p": -0.17, "Si71 2p": -0.14, "Si47 2p": -0.15, "Si58 2p": 0.06, "Si49 2p": 0.06, "Si67 2p": 0.05, "Si45 2p": 0.05, "Si76 2p": 0.04, "Si34 2p": 0.05, "Si68 2p": 0.04, "Si48 2p": 0.05}}], "agreement_of_the_functionals_on_the_changes": {"margin": 0.1, "all methods": {"on_each_atom's_sign": {"agree": 2, "disagree": 0}, "on_each_pair's_order": {"agree": 0, "disagree": 0, "too_close_to_tell": 1}}, "r²SCAN against HSE06": {"on_each_atom's_sign": {"agree": 2, "disagree": 0}, "on_each_pair's_order": {"agree": 0, "disagree": 0, "too_close_to_tell": 1}, "mean_difference": 0.03, "mean_absolute_difference_as_percent_of_the_mean_size": 5.6, "mean_absolute_difference_in_changes_between_atoms_as_percent_of_their_mean_size": null}, "PBEsol against HSE06": {"on_each_atom's_sign": {"agree": 2, "disagree": 0}, "on_each_pair's_order": {"agree": 0, "disagree": 0, "too_close_to_tell": 1}, "mean_difference": -0.05, "mean_absolute_difference_as_percent_of_the_mean_size": 9.3, "mean_absolute_difference_in_changes_between_atoms_as_percent_of_their_mean_size": null}}, "median minutes for one hole on 32 CPUs, with each functional starting from the last one's orbitals": {"PBEsol": 8.8, "r²SCAN": 9.8, "HSE06": 67.8}, "run_times": ["single points of the ground state in VASP, in PBEsol, then r²SCAN, then HSE06, 2 runs (289 to 290 atoms): 4,822 to 8,334 s each on 32 vCPUs (AMD EPYC, Intel Xeon).", "single points with a core hole in VASP, in PBEsol, then r²SCAN, then HSE06, 21 runs (289 to 290 atoms): 3,806 to 15,198 s each on 32 vCPUs (AMD EPYC, Intel Xeon).", "single points with a core hole and no empty bands in VASP, from PBEsol's ground state, in PBEsol, 2 runs (289 atoms): 445 to 463 s each on 32 vCPUs (AMD EPYC).", "single points with a core hole and no empty bands in VASP, from PBEsol's ground state, in PBEsol, then r²SCAN (289 atoms): 1,082 s on 32 vCPUs (AMD EPYC)."]}